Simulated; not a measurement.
{"formula": "La2Au3Ga5", "space_group": "Ibam", "property": "plasma frequency and Fermi velocity", "method": {"name": "r²SCAN", "program": "The DFT code and BoltzTraP2 26.3.1", "known_error": "In our tests on 28 metals, its plasma frequencies missed the measured ones by 13% in the median and were mostly too high, most of all in the magnets Fe and FeSn, at 1.7 and 2.6 times the measured."}, "notes": ["BoltzTraP2 interpolated the bands from 5067 irreducible k-points. The sums over the Fermi surface are at 300 K, without spin–orbit coupling. The plasma frequency is Drude's, unscreened. All electrons are taken to have one mean free path λ, which isn't calculated. Correlations that make electrons heavier are left out."], "structure": {"cell": {"a": 10.588, "b": 12.426, "c": 6.254}, "sites": [["La", "8j", 0.2386, 0.3732, 0], ["Au", "4a", 0, 0, 0.25], ["Au", "8j", 0.1198, 0.6321, 0], ["Ga", "4b", 0.5, 0, 0.25], ["Ga", "8g", 0, 0.2352, 0.25], ["Ga", "8j", 0.1425, 0.118, 0]], "relaxed_in": "r²SCAN", "starting_structure": "a calculated one from the Alexandria database"}, "values": {"plasma_frequency_eV": 3.92, "rms_fermi_velocity_1e5_m_per_s": 5.45, "resistivity_times_mean_free_path_1e-16_ohm_m2": 18.6, "lowest_plasma_frequency_eV": 3.56, "highest_plasma_frequency_eV": 4.13, "resistivity_times_mean_free_path_along_best_axis_1e-16_ohm_m2": 17.1, "resistivity_times_mean_free_path_along_worst_axis_1e-16_ohm_m2": 22.6}, "ground_state": {"method": "r²SCAN", "program": "dft", "energy_above_hull_meV_per_atom": 0, "magnetic_order": "none"}, "notes_on_the_results": {"notes": ["The plasma frequency is 4.13 eV along b, 4.05 along c and 3.56 along a, with a root mean square of 3.92. On their own k-mesh, these sums have 0.41 states per eV and atom at the Fermi level.", "The resistivity times λ is 17.1 × 10⁻¹⁶ Ω m² along b, 17.2 along c and 22.6 along a, with a harmonic mean of 18.6."]}, "run_times": {"this_property": ["r²SCAN single point with band energies, 15 runs (20 atoms, 144 k-points): from 16 s (bands at 42 k-points) to 3.1 min (bands at 859 k-points) on 16 vCPUs, summing to 28 min.", "BoltzTraP2, band interpolation and Boltzmann transport, 5 runs (20 atoms, 8 bands): from 3 s (42 irreducible k-points) to 18 s (1,718 irreducible k-points) on 4 vCPUs (AMD EPYC), summing to 36 s.", "BoltzTraP2, band interpolation and Boltzmann transport (20 atoms, 8 bands, 5,067 irreducible k-points): 84 s on 32 vCPUs (Intel Xeon).", "Together these used 8.1 vCPU-hours."]}}